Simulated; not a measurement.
{"formula": "Sc2(SeO3)3", "space_group": "P6_3/m", "property": "point defect", "of": {"defect": "O vacancy", "site": ["O", "12i", 0.1678, 0.7489, 0.5783]}, "method": {"name": "HSE06 supercell at one k-point, with the atoms held where r²SCAN left them after a search in PBEsol, and corrected for its size", "program": "VASP 6.6.1, with our DFT code for the band gap and the permittivities, and pydefect 0.10.1 for the correction", "known_error": "Seven anion vacancies' levels were 0.5 eV from measured ones on average."}, "notes": ["Charges from +2 to 0 were calculated, in a supercell of 84 atoms whose images lie 11.2 Å apart. There, at one mean-value k-point, away from Γ, VASP relaxed nine defect structures with PBEsol, and then, with r²SCAN, the best at each charge that the defect held. A relaxation stops, often at its first step in the second functional, once it is predicted to gain under 4 meV more in the first or 8 meV in the second, and that gain is counted. One that runs out of steps may have up to 50 meV left. The size correction (after Kumagai and Oba) uses a static permittivity of 7.5 to 9.1 by axis. Of two sites it is on the one that is lowest at a charge of +2, by 0.69 eV in PBEsol. Its other charges were started only there, and on another site its levels may differ.", "Only the nearest neighbours are listed, so longer bonds may be left out.", "The remaining notes are on the crystal's structure and ground state.", "The gap in r²SCAN is typically 20 to 30% too narrow, by our tests."], "caution": "Some of these results are doubtful; see the notes after them.", "structure": {"cell": {"a": 8.187, "c": 7.671}, "sites": [["Sc", "4f", "1/3", "2/3", 0.0449], ["Se", "6h", 0.3018, 0.0319, 0.25], ["O", "6h", 0.1275, 0.509, 0.25], ["O", "12i", 0.1678, 0.7489, 0.5783]], "relaxed_in": "r²SCAN", "starting_structure": "a measured one from the Crystallography Open Database"}, "values": {"host_band_gap_eV": 5.71, "stable_charges": [2, 1, 0], "further_charges_may_be_stable": true, "transition_levels": [{"charges": "+2/+1", "above_valence_band_eV": 1.68, "below_conduction_band_eV": 4.03}, {"charges": "+1/0", "above_valence_band_eV": 2.38, "below_conduction_band_eV": 3.34}]}, "ground_state": {"method": "r²SCAN", "program": "our DFT code", "energy_above_hull_meV_per_atom": 0, "magnetic_order": "none"}, "notes_on_the_results": {"notes": ["VASP then ran HSE06 on three of the defect's structures and on the perfect cell, with the atoms held. Those are the states that were stable in r²SCAN or might become so, and the hybrid hasn't tested any other charge. The valence-band top is the perfect cell's highest level, moved by r²SCAN's step from its k-point to the true top, and the gap of 5.7 eV is HSE06's by our DFT code.", "As the Fermi level rises through the gap, the defect's charge goes from +2 to +1, then 0. (+2/+1) lies 1.68 eV above the valence-band top and 4.03 eV below the conduction-band bottom. (+1/0) lies 2.38 eV above the valence-band top and 3.34 eV below the conduction-band bottom. No negative state was found to be stable in the gap.", "Counting from the valence-band top, the study from r²SCAN's energies, in the same gap, has (+2/+1) at 1.61 eV; (+1/0) at 2.34 eV.", "At a charge of +2, one Se atom nearby moves 1.1 Å away from the site, and then has 3 O at 1.65 to 1.91 Å. At a charge of +1, with one unpaired electron and 95% of the atoms' spin on one Se and two O, its nearest Se (at first 1.68 Å away) moves about 0.4 Å inwards, and its nearest Sc (at first 2.02 Å away) moves about 0.3 Å outwards. At a charge of 0, its nearest Se (at first 1.68 Å away) moves about 0.55 Å inwards, and its nearest Sc (at first 2.02 Å away) moves about 0.05 Å outwards.", "At a charge of +1, HSE06 leaves a force of 0.7 eV/Å, net of any in the perfect cell, on an atom, so that state might gain up to some tenths of an eV by relaxing.", "No run was made at a negative charge, since the search stops where PBEsol shows no level of the defect's own for more electrons, so such a state isn't ruled out.", "HSE06 often makes so wide a gap too narrow, by a few tenths of an eV or, in the widest, by over 2 eV, so levels may lie further from one edge or both than is given, and one just inside the true gap may be missed."]}, "run_times": {"this_property": ["Our DFT code, r²SCAN single point (28 atoms, 3×3×3 k-mesh): 9 s on 4 vCPUs (Intel Xeon 6975P-C).", "Our DFT code, HSE06 single point with band energies (28 atoms, 3×3×3 k-mesh, bands at 1 k-point): 2.0 min on 16 vCPUs (Intel Xeon).", "Our DFT code, r²SCAN single point with band energies (28 atoms, 4×4×4 k-mesh, bands at 4 k-points): 30 s on 4 vCPUs (Intel Xeon).", "Our DFT code, r²SCAN DFPT Γ-point phonons, permittivity and Born charges with their ground state (28 atoms, 3×3×3 k-mesh, further k-points of its own for the field's response): 78 s on 16 vCPUs (AMD EPYC).", "pydefect, finite-size charge corrections, 9 runs: 2 s each on 4 vCPUs, summing to 18 s.", "Its runs, timed or not, include those on the perfect crystal, and the semilocal search for the defect's structures."]}}